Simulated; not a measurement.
{"formula": "MnHP2O7", "space_group": "P2_1/c", "property": "altermagnetism and spin splitting", "method": {"name": "r²SCAN+U (U = 1.7 eV on Mn)", "program": "dft", "known_error": "Its classing of a given order agreed with a second analysis for all 137 antiferromagnets in our tests, so it is as sure as the calculated order and structure."}, "notes": ["These values belong to the calculated collinear order, which may well not be the real one, and another order would have others.", "In the calculated order, spins are opposed in all of the Mn–Mn pairs at 3.45 Å and in none at 4.87 Å. The real crystal's pattern can be another.", "The remaining notes are on the crystal's structure and ground state.", "In our tests on oxides, the gap in r²SCAN with a U missed measured ones by 0.5 eV on average, and was about as often too wide as too narrow.", "r²SCAN+U can choose the wrong magnetic order, or give one to a crystal that really has none."], "structure": {"cell": {"a": 4.943, "b": 12.65, "c": 8.598, "beta": 113.48}, "sites": [["Mn", "4e", 0.133, 0.1265, 0.0059], ["H", "4e", 0.4835, 0.1708, 0.609], ["P", "4e", 0.1777, 0.6762, 0.2415], ["P", "4e", 0.4024, 0.0377, 0.7516], ["O", "4e", 0.0762, 0.1499, 0.2084], ["O", "4e", 0.0915, 0.7486, 0.5929], ["O", "4e", 0.1904, 0.0999, 0.8035], ["O", "4e", 0.254, 0.5694, 0.1652], ["O", "4e", 0.3065, 0.5123, 0.5974], ["O", "4e", 0.4534, 0.0916, 0.6063], ["O", "4e", 0.4586, 0.709, 0.388]], "relaxed_in": "r²SCAN+U (U = 1.7 eV on Mn)", "starting_structure": "a measured one from the Crystallography Open Database"}, "values": {"is_altermagnet": false, "largest_spin_moment_within_a_sphere_μB": 3.32, "best_other_order_less_best_altermagnet_meV_per_magnetic_atom": -2.8}, "ground_state": {"method": "r²SCAN+U", "program": "dft", "energy_above_hull_meV_per_atom": 0, "magnetic_order": "antiferromagnetic"}, "notes_on_the_results": {"notes": ["It isn't an altermagnet, since a translation takes one spin's atoms to the other's, which makes the two spins' bands the same at every k-point. Of the orders that were searched, the best altermagnet lies 2.8 meV per Mn higher. That compares the best order of each sort on the structure and k-points of the search's rougher runs, and so leaves out what each gains by relaxing."]}}